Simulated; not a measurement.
{"formula": "GdAlO3", "space_group": "Pnma", "property": "the thermal expansion, the Grüneisen parameter, and the volume and bulk modulus when warm", "method": {"name": "quasi-harmonic phonons, starting from the crystal as relaxed in r²SCAN", "program": "The DFT code; the learned potential PET-OMat", "settings": {"functional": "PBEsol", "axes": false}, "run_in": "PBEsol", "by_quantity": ["bulk modulus: PBEsol, Reuss's bound at 300 K, on the crystal relaxed again in that", "Grüneisen parameter: PBEsol, quasi-harmonic to first order, at 300 K, on the crystal relaxed again in that", "heat capacity: PBEsol, quasi-harmonic to first order, at constant pressure, with the electrons' part, if any, at 300 K, on the crystal relaxed again in that", "linear thermal expansion: PBEsol, quasi-harmonic to first order, at 300 K, on the crystal relaxed again in that; a mean over directions", "mean linear thermal expansion: PBEsol, quasi-harmonic to first order, on the crystal relaxed again in that; a mean over directions"], "in_general": "Phonons at a few wavevectors are calculated with the crystal pulled and pushed, after relaxing it in the chosen functional. Grüneisen's relation gives the expansion, at the volume of 0 K. Further anharmonicity and magnetic disorder are left out. For 50 simple crystals at 300 K, PBEsol and r²SCAN were typically 5–10% off measurement, and one time in ten a quarter off (Adachi, 2009; Corruccini and Gniewek, 1961; others). The DFT code gives the forces and stresses. Our own scripts take the compliance and the phonons by finite differences, and sum over the modes. Learned potentials, on structures that they relaxed, usually guide the choice of wavevectors and swelling.", "caveats": ["Learned potentials only chose its wavevectors and screened its stability.", "This first-order formula was chosen here over the full quasi-harmonic one because it matched measured expansions better, and this crystal may have been among those compared."]}, "structure": {"cell": {"a": 5.307, "b": 7.444, "c": 5.247}, "sites": [["Gd", "4c", 0.0397, 0.25, 0.491], ["Al", "4a", 0, 0, 0], ["O", "4c", 0.4849, 0.25, 0.5742], ["O", "8d", 0.2147, 0.5394, 0.7152]], "relaxed_in": "r²SCAN", "starting_structure": "a measured one from the Crystallography Open Database"}, "values": {"mean_linear_thermal_expansion_at_300_K_by_PBEsol_in_10⁻⁶/K": 7.1, "mean_linear_thermal_expansion_from_300_to_1000_K_by_PBEsol_in_10⁻⁶/K": 8.9, "mean_Grüneisen_parameter_at_300_K_by_PBEsol": 1.36, "thermal_pressure_coefficient_at_300_K_by_PBEsol_in_MPa/K": 4.06, "Reuss_bulk_modulus_at_300_K_by_PBEsol_in_GPa": "187.9 (and 195.3 at 0 K without vibrations)", "heat_capacity_at_constant_pressure_at_300_K_by_PBEsol_in_J/(K·mol_of_atoms)": 18.8, "volume_at_300_K_with_vibrations_by_PBEsol_in_Å³_per_atom": "10.43 (and 10.31 without them)", "mean_linear_thermal_expansion_at_300_K_in_the_full_quasi-harmonic_approximation_by_PBEsol_in_10⁻⁶/K": 7.3, "share_of_the_positive_part_of_the_expansion_at_300_K_that_modes_with_a_negative_Grüneisen_parameter_cancel_by_PBEsol_in_%": 0}, "notes_on_the_results": {"notes": ["Thermal expansion, quasi-harmonic to first order, in the DFT code with PBEsol, after relaxing the crystal again in that method, to 10.31 Å³ per atom. Its largest moment there is 6.79 μB, where r²SCAN gave 6.86. The phonons are frozen waves at one special wavevector, in a supercell of 40 atoms, with the crystal pulled and pushed by up to 0.8%. The wavevectors were chosen by the learned potential PET-OMat, which gives 7.7 × 10⁻⁶/K for the mean coefficient, on a structure that the potential relaxed and DFT didn't. In our tests such a set typically missed a denser one's mean coefficient by 1%, and one time in ten by 4%.", "At 300 K the mean linear coefficient is 7.1 × 10⁻⁶/K. The mean coefficient is 2.2 at 100 K, 5.3 at 200 K, 8.1 at 400 K, 8.7 at 500 K, 9.2 at 700 K, 9.5 at 1000 K and 9.6 at 1300 K, and averages 8.9 from 300 to 1000 K. The modes and the stiffness are kept as at 0 K, so a real crystal's coefficient usually rises further when hot.", "At 300 K the coefficient is the mean Grüneisen parameter, 1.36, times the heat capacity, 2.98 J/(K cm³), over three times the bulk modulus, 190.0 GPa by Reuss's bound, all at the volume that zero-point motion gives at 0 K. The first two multiply to the thermal pressure coefficient, by which the pressure rises at fixed volume: 4.06 MPa/K. The full quasi-harmonic approximation, which lets the crystal soften as it swells and here, as a simplification, takes each frequency as a straight line in the strain, gives 7.3 × 10⁻⁶/K, and in insulators tends to overshoot.", "The lowest third of the modes, at 176 cm⁻¹ on average and with 57% of their kinetic energy on Gd, have a Grüneisen parameter of 1.20, and add 2.6 × 10⁻⁶/K to the mean coefficient. For the middle third (381 cm⁻¹, 70% on O) those are 1.34 and 2.4, and for the highest (578 cm⁻¹, 77% on O) 1.67 and 2.1. In our test, a finer set of wavevectors typically moved such a parameter by under 0.1, but by up to 0.4, and a frequency by up to 6%. No mode at these wavevectors has a negative Grüneisen parameter.", "Zero-point motion changes the static crystal's volume by +0.84%, and warming to 300 K by a further +0.33%, which makes 10.43 Å³ per atom. That takes the bulk modulus from the static crystal's 195.3 GPa to 187.9. The heat capacity at 300 K is 18.6 J/(K·mol of atoms) at constant volume, and 18.8 at constant pressure.", "The calculated modes' frequencies follow, in cm⁻¹ at the volume of 0 K, with each one's Grüneisen parameter under an even pressure in brackets. At q = (1/2, 1/2, 1/2): 4 × 88 (1.21), 4 × 107 (1.54), 4 × 137 (0.90), 4 × 266 (0.87), 4 × 284 (1.49), 4 × 301 (1.19), 4 × 360 (1.51), 4 × 372 (1.34), 4 × 410 (1.37), 4 × 461 (1.32), 4 × 472 (1.39), 4 × 531 (2.14), 4 × 597 (1.57), 4 × 606 (1.60), 4 × 684 (1.67). Here q is in the reciprocal axes of the conventional cell.", "In DFT the crystal is stable at the wavevectors that were calculated, near the volume that zero-point motion gives it, and hasn't been tested elsewhere. It is stable throughout the zone in the learned potential PET-OMat, on a structure that the potential relaxed and DFT didn't. Left out are defects, melting and other changes of phase, and any anharmonicity beyond the modes' shift with strain. The spins keep their order at 0 K, so what its loss does to the volume, which makes Invar and other magnets shrink, is left out too."], "on_the_method": {"caveats": ["The wavevectors were chosen by the learned potential PET-OMat, which gives 7.7 × 10⁻⁶/K for the mean coefficient, on a structure that the potential relaxed and DFT didn't. In our tests such a set typically missed a denser one's mean coefficient by 1%, and one time in ten by 4%.", "For the middle third (381 cm⁻¹, 70% on O) those are 1.34 and 2.4, and for the highest (578 cm⁻¹, 77% on O) 1.67 and 2.1. In our test, a finer set of wavevectors typically moved such a parameter by under 0.1, but by up to 0.4, and a frequency by up to 6%."]}}, "run_times": {"this_calculation": ["PBEsol single point, 26 runs (20 atoms, spin-polarised): from 57 s (54 k-points) to 2.0 min (200 k-points) on 4 vCPUs (Intel Xeon), summing to 37 min.", "PBEsol single point, 16 runs (40 atoms, 45 k-points, spin-polarised): 38 to 95 s each on 16 vCPUs, summing to 16 min.", "PBEsol relaxation (20 atoms, 54 k-points, spin-polarised, 7 steps): 70 s on 16 vCPUs (Intel Xeon).", "The learned potential PET-OMat, relaxation, and quasi-harmonic phonons in supercells (20-atom unit cell): 2.1 min on 4 vCPUs (AMD EPYC).", "Together these used 7.3 vCPU-hours."]}}